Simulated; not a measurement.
{"formula": "BaAu3In4", "space_group": "P4/mmm", "property": "relaxed structure and formation energy", "method": {"name": "r²SCAN", "program": "our DFT code", "known_error": "On alloys and other crystals with few anions or none in our tests, it missed measured formation enthalpies by 0.05 eV per atom and volumes by 1.5% on average. Its competing phases and elements may have used any of our builds. Put on one zero, their energies agreed within 0.13 meV per atom in nine of ten, but about one magnetic run in fifty ended in another state."}, "notes": ["A learned potential took the relaxation's first steps, and DFT finished it. No distortion of lower symmetry was looked for, except any that an order of spins or orbitals brings, so the crystal may be unstable against one.", "The values with spin–orbit coupling rest on a further run, with no atom moved. All the others leave it out. In our tests on six compounds, our DFT code and VASP differed by 0.01 eV per atom on average in the coupling's effect on the formation energy.", "The hull is built from a list of measured and predicted phases of these elements, in the same method. Most of those were relaxed by a learned potential and then loosely by DFT, which in a few left the potential's cell as it was.", "In our tests the cohesive energies of 22 transition metals missed by 0.4 eV per atom on average, and a compound carries its elements' errors in proportion.", "The states at the Fermi level are averaged over about 0.1 eV.", "A label such as Au1 counts that element's sites, in the structure's order.", "The formation energy is relative to bcc Ba, fcc Au and tetragonal In.", "Our list of phases has no other structure of this formula, so none was compared."], "values": {"formation_energy_eV_per_atom": -0.542, "energy_above_hull_meV_per_atom": 0, "cohesive_energy_eV_per_atom": 3.28, "band_gap_eV": 0.0, "states_at_fermi_level_per_eV_per_atom": 0.38, "unenhanced_sommerfeld_coefficient_mJ_per_K2_per_mol_of_atoms": 0.9, "density_g_per_cm3": 9.77, "volume_Å3_per_atom": 25.24, "magnetic_order": "none", "formation_energy_with_spin_orbit_eV_per_atom": -0.554, "band_gap_with_spin_orbit_eV": 0.0, "states_at_fermi_level_with_spin_orbit_per_eV_per_atom": 0.39, "dimensions_of_bonding": 3, "is_polar": false, "nearest_neighbours_Å": {"Au–Au": 2.79, "Au–In": 2.84, "Ba–Au": 3.58}, "neighbours": {"Ba": "8 Au at 3.58 Å and 8 In at 3.81 Å", "Au1": "8 In at 2.84 Å [cube]", "Au2": "1 Au at 2.79 Å, 4 In at 2.84 Å and 4 Ba at 3.58 Å", "In": "4 Au at 2.84 Å, 5 In (1 at 3.26 and 4 at 3.30 Å) and 2 Ba at 3.81 Å"}, "lowest_mixture_of_other_formulas": [{"formula": "Ba4Au9In13", "space_group": "P-6m2", "share_of_atoms": 0.464, "formation_energy_eV_per_atom": -0.584, "structure_is_by_analogy": true}, {"formula": "BaAu3In3", "space_group": "Pmmn", "share_of_atoms": 0.375, "formation_energy_eV_per_atom": -0.584, "structure_is_by_analogy": true}, {"formula": "AuIn2", "space_group": "Fm-3m", "share_of_atoms": 0.161, "formation_energy_eV_per_atom": -0.312, "structure_is_from": "the Materials Project"}], "energy_above_that_mixture_meV_per_atom": -2}, "structure": {"cell": {"a": 4.665, "c": 9.276}, "sites": [["Ba", "1a", 0, 0, 0], ["Au", "1b", 0, 0, 0.5], ["Au", "2h", 0.5, 0.5, 0.1503], ["In", "4i", 0, 0.5, 0.3245]], "relaxed_in": "r²SCAN", "before_relaxation": {"source": "a calculated one from the Alexandria database", "space_group": "P4/mmm", "cell": {"a": 4.703, "c": 9.447}, "sites": [["Ba", "1a", 0, 0, 0], ["Au", "1b", 0, 0, 0.5], ["Au", "2h", 0.5, 0.5, 0.1479], ["In", "4i", 0, 0.5, 0.3245]]}}, "notes_on_the_results": {"notes": ["The relaxed crystal is itself among the listed phases, one from Alexandria.", "No lower state came from starting with parallel spins."]}, "run_times": {"relaxation_and_ground_state": ["The learned potential PET-MAD, first guess at the structure, which DFT may not use (8 atoms): 9 s on 4 vCPUs (AMD EPYC).", "Our DFT code, r²SCAN single point, 5 runs (8 atoms): from 9 s (192 k-points, light settings) to 19 s (432 k-points) on 4 vCPUs (AMD EPYC), summing to 69 s.", "Our DFT code, r²SCAN relaxation (8 atoms, 192 k-points, 5 steps): 20 s on 4 vCPUs (AMD EPYC).", "Our DFT code, r²SCAN relaxation (8 atoms, 432 k-points, 4 steps): 11 s on 16 vCPUs (AMD EPYC).", "Our DFT code, r²SCAN single point with band energies (8 atoms, 216 k-points, bands at 121 k-points): 41 s on 4 vCPUs (AMD EPYC).", "Our DFT code, r²SCAN single point with density of states (8 atoms, 128 k-points, 1,024-point k-mesh for the density of states): 31 s on 4 vCPUs (AMD EPYC).", "Our DFT code, r²SCAN+SOC single point with density of states (8 atoms, 128 k-points, 1,024-point k-mesh for the density of states): 24 s on 16 vCPUs (AMD EPYC).", "Together these used 21 vCPU-minutes."]}}